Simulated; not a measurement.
{"formula": "SrPdP", "space_group": "P-6m2", "property": "plasma frequency and Fermi velocity", "method": {"name": "r²SCAN", "program": "The DFT code and BoltzTraP2 26.3.1", "known_error": "In our tests on 28 metals, its plasma frequencies missed the measured ones by 13% in the median and were mostly too high, most of all in the magnets Fe and FeSn, at 1.7 and 2.6 times the measured."}, "notes": ["BoltzTraP2 interpolated the bands from 240 irreducible k-points. The sums over the Fermi surface are at 300 K, without spin–orbit coupling. The plasma frequency is Drude's, unscreened. All electrons are taken to have one mean free path λ, which isn't calculated. Correlations that make electrons heavier are left out."], "values": {"plasma_frequency_eV": 4.96, "rms_fermi_velocity_1e5_m_per_s": 7.2, "resistivity_times_mean_free_path_1e-16_ohm_m2": 15.7, "lowest_plasma_frequency_eV": 1.55, "highest_plasma_frequency_eV": 5.97, "resistivity_times_mean_free_path_along_best_axis_1e-16_ohm_m2": 11.2, "resistivity_times_mean_free_path_along_worst_axis_1e-16_ohm_m2": 76.2}, "structure": {"cell": {"a": 4.133, "c": 4.472}, "sites": [["Sr", "1a", 0, 0, 0], ["Pd", "1d", "1/3", "2/3", 0.5], ["P", "1f", "2/3", "1/3", 0.5]], "relaxed_in": "r²SCAN", "starting_structure": "a calculated one from the Alexandria database"}, "ground_state": {"method": "r²SCAN", "program": "dft", "energy_above_hull_meV_per_atom": 0, "magnetic_order": "none"}, "notes_on_the_results": {"notes": ["The plasma frequency is 5.97 eV in the ab plane and 1.55 along c, with a root mean square of 4.96. On their own k-mesh, these sums have 0.40 states per eV and atom at the Fermi level.", "The resistivity times λ is 11.2 × 10⁻¹⁶ Ω m² in the ab plane and 76.2 along c, with a harmonic mean of 15.7."]}, "run_times": {"this_property": ["r²SCAN single point with band energies, 3 runs (3 atoms, 900 k-points): from 7 s (bands at 96 k-points) to 10 s (bands at 320 k-points) on 4 vCPUs (AMD EPYC), summing to 26 s.", "BoltzTraP2, band interpolation and Boltzmann transport, 2 runs (3 atoms, 2 bands): 7 s (96 irreducible k-points) and 7 s (240 irreducible k-points) on 4 vCPUs (Intel Xeon).", "Together these used 2.7 vCPU-minutes."]}}